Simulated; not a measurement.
{"film": "Co", "face": "Co(0001)", "precursor": "Co(CH2CHCH2)(CO)3", "co_reactants": ["HCHO"], "about": "A calculated cycle of thermal atomic layer deposition (ALD), in growth on one face of the film itself, so it says nothing of nucleation on another material. Its values are calculated, and use a measurement only where they say so. The precursor and the process may never have been tried, and volatility wasn't calculated. * marks an adsorbed species, (g) a gas and (s) a solid. Formulas show which atoms are joined, and no multiple bonds.", "caveat": "In rev-vdW-DF2's tests of this slab with Cl, CO and an adatom, a finer k-mesh than the energies' moved an energy of adsorption by up to 0.02 eV (1.2%), a wider cell (where the site was the same) by 0.01 eV (0.7%), and more held layers by 0.02 eV (0.9%), where the percentages are of those energies' mean size. r²SCAN+rVV10 makes the clean slab a stronger magnet than rev-vdW-DF2 does (1.80 μB an atom against 1.67), and can stand apart on it: counted from CH₄ and H₂, it puts a C atom 0.67 eV higher, against at most 0.13 on the pure metals without spin.", "series": ["Thermal ALD on Co(0001) with HCHO, in which the metal's precursor changes", "Thermal ALD on Co(0001) from Co(CH2CHCH2)(CO)3, in which the co-reactant changes", "Thermal ALD from Co(CH2CHCH2)(CO)3 and HCHO, in which the film or its face changes"], "conditions": "Co(CH2CHCH2)(CO)3 at 10 Pa for 2 s, then HCHO at 100 Pa for 10 s, each followed by 5 s in vacuum.", "method": {"slab": "The slab was cut from the crystal at rev-vdW-DF2's lattice (a = 2.478, c = 4.003 Å), and is 6.0 Å thick, with its lowest 50% of atoms held. It's a magnet in rev-vdW-DF2, with up to 1.7 μB on an atom, and the learned potentials that proposed its structures take no spin.", "dft": "Plane-wave PAW DFT in our DFT code. Each adsorbed fragment and each step was calculated alone on a slab about 11 to 14 Å wide. Learned potentials proposed poses and paths, and rev-vdW-DF2 gave the structures and the adsorbates' harmonic vibrations. r²SCAN+rVV10, optB88-vdW and RPBE are single points on those. optB88-vdW is close kin to rev-vdW-DF2, so their agreement shows little. RPBE has no dispersion, and can leave a molecule unbound on those structures, which acts as a false barrier to its landing, so its kinetics means little for bulky precursors.", "network": "The steps were listed by rule: the loss of each ligand, the scissions of small fragments, chosen transfers of H and of ligands, and the ways to volatile products. A step outside that list may be faster. A metal complex or silane that any of our cycles doses is taken only in the pose in which it lands, even where a step makes it on the face. Some have a form that is lower by 0.2 to about 2 eV, so such a step can be far too slow. A larger ligand breaks down only by the one or two routes that a rough search with the learned potential PET-MAD found easiest, and takes H in one order. That choice matters: for one Ru precursor, adding other cycles' carbon fragments cut the growth 7 to 600 times, and the precursor's own deposition thousands of times.", "rates": "Harmonic transition-state theory, on the adsorbates' own modes less a saddle's lowest, with those under 50 cm⁻¹ raised to that, and ideal gases with their full entropy. There's no tunnelling, and equivalent paths count once. Diffusion and a molecule's landing in its adsorbed state are assumed to have no barrier. An atom joins or leaves a solid, with no barrier, as a bare adatom. On a flat face a lone one usually lies well above the solid, so the last ligand may leave more easily at a real step or island. A metal atom can also do so with one of the face's O, as at a kink, and in a further run with one halogen. Either can give etching, which may or may not be real. Where DFT's layers of a compound film's own elements, or of Al or Zn, gather into islands, atoms also pass straight between those and the solids, which can speed etching as well as growth, though a step's values are a lone adatom's. Other atoms first have to leave theirs.", "simulation": "Our own mean-field rate equations, with 15 sites a nm² and nothing fitted to measurements, ran from the clean face for up to 100 cycles. Residues can go on building up for thousands, so even a growth that isn't marked as still changing may later fall, or stop. By-products never return, one with a metal, Si or B but no C or H leaves no faster than its vapour pressure in that functional allows (where it isn't also a reactant, and the calculated solids and 100 Pa of O2 can make it up; RPBE's is often many powers of ten above the others', and can give false etching), and the face keeps its structure. In a cycle, residues stay on top and block the face, and a solid that their chemical potentials favour is only noted. The precursor was also run by itself, on the steps that all its cycles on this face share, and once more with its metal's carbides, nitrides, oxides and phosphides free to grow and one atomic layer of the film within reach. Any carbon of its own can also become graphite, with no barrier, in a third such run, and in no other. In those three its own O, and its N except on a nitride, are crowded as its other fragments are. No other solid has a surface of its own, so the model can miss the growth of an oxide that ends a real window. The cycles ended sooner only where they repeated exactly, or were very slow to integrate. Any others are marked as still changing if their deposit varied by over 5% plus 0.005 atoms a nm² in the last 30, unless they swing. A swing's mean can depend on the time steps. Bare foreign adatoms that are under 1e-20 a site name no solid, unless the face also holds islands of them, or bare carbon chains.", "crowding": "A fragment's binding weakens as in DFT's layers of it, or of one with the same two or more atoms other than H, and steeply beyond the densest, which a small cell can make too sharp for a large ligand. Any other, and NH3, is raised by the layer's spreading pressure times its van der Waals footprint, and if it's volatile by at most its binding. Any attraction in DFT's layers is left out, unless single atoms gather into islands. A gas with a calculated vapour pressure counts as volatile above 1e-4 Pa, a sharp switch that can itself start or stop the growth. Only this cycle's own layers lend their curves, so another cycle on this face may crowd the same fragment differently. A molecule that may lie on top of the layer takes almost no room, so one that evaporates slowly can pile up past a layer. A metal complex's saddle is raised as its reactants are, and any other by the mean of its two sides. There are no hydrogen bonds between unlike species, so NH3 and H2O are hindered too much. In 5678 of our rev-vdW-DF2 calculations of a fragment or a saddle in a layer of another, made after this rule was chosen, the mean rise was 0.52 eV, and 0.80 eV by this rule, whose mean error was 0.50 eV (77% of the rises' mean size). 40% of those layers were of O, CO, Cl or F, and 75% on pure metals. A full layer can jam, since a step's products need their whole size in it, which can give a false lack of growth. Growth can be very sensitive to those sizes: making one residue 7% smaller cut one cycle's a hundredfold, and giving fragments that differ only in H their own sizes, in place of one, moved some onsets by over 200 K, in several functionals alike. The model also assumes that H crowds only H, that bare metal atoms crowd only each other, that a co-reactant's own O, N, halogen, Si, B, Al or Zn species crowd only each other (but for O beside a halide or oxide precursor), and that all the rest crowd each other. In DFT's layers those groups do crowd each other. The assumption stands in for a real layer's defects and for reactions on top of it, so the groups' amounts can add up to more than a real face holds. One further run has a single group. Where a layer was calculated in two cells, and its lone fragment binds more strongly in the wider one than in the narrower, that gain is left out, as is any smaller repulsion."}, "checks_against_measurements": ["This model missed our pass mark against published processes (70% of each outcome right, and temperatures within 50 K, better than guessing their median and 75% in order). So did an earlier version, whose cases guided its changes. It ran at its own doses, on flat faces, and is fitted to no case, but wasn't built blind to any. Growth counted, self-limited or not, at any temperature that the paper tried, unless one foreign solid stayed favoured. The figures are rev-vdW-DF2's. Its new cases are too few for a pass. Of 6 processes that grew the metal, it grew it in 3, but all of those are just old cases with one more dose. In 6 that grew an oxide or a nitride, it grew no metal, but nothing else either. For 7 precursors, its temperatures of decomposition were a mean 219 K from the published ones (42% of the absolute temperature; +162 K with its sign), or 120 K (23%; +40 K) if their carbon can become graphite, against 85 K for guessing their median. Many of the published ones are only upper bounds, and one is disputed. On the old cases, which are no test of the changes, it grew the metal in 19 of the 24 that did (RPBE in 4, and rev-vdW-DF2 in 2 if every adsorbate crowds every other), and wrongly in 3 of the 11 that didn't. It was off by 78 K (16%; +58 K) in 18 lowest reported temperatures of growth, against 47 K for guessing, and by 267 K (50%; +255 K) in 8 of decomposition, or 126 K (24%; +37 K) with graphite, against 86 K. Temperatures outside 50 to 650 °C count as those ends, and without graphite 9 of the 15 precursors didn't decompose below 650 °C. Most of the processes that grew the metal burn the ligands of Ru, Rh or Ir, and none confirms the model's growth from a chloride, or of a silicide or an aluminide.", "The model also missed our pass mark on published processes for Co, Cu, Ni, Pt, W and four nitrides, with no silicide or aluminide among them. They were listed beforehand, but the model was then changed after runs on closely related cycles, and a few weren't calculated. In rev-vdW-DF2 it grew the metal in 13 of 15 that did (7 if every adsorbate crowds every other, and 4 in RPBE), though two of those were only a Cu precursor's own decomposition. The count stayed at 13 until more of nitrogen's steps were added, which made it 14, but that came after these results had been seen, so the gain is no test. It grew the metal in just 2 of 12 more that had been set aside as poorer tests. It grew a conducting nitride in 2 of 10 that did, and only from 450 °C. Of 28 that gave an oxide, another nitride or nothing, it wrongly grew the conductor in 11 (4 with that crowding), and nothing in 14. With O₂ or O₃ as the only co-reactant, all 12 processes of Co, Cu, Ni and W really gave oxides, but it gave the metal in 7. It was off by a mean 122 K (23% of the absolute temperature; +89 K with its sign) in 11 lowest reported temperatures of growth, most of all on the nitrides, against 79 K for guessing their median. In 11 temperatures of decomposition, many only bounds and none on Cu or Ni, it was off by 264 K (51%; +264 K), or 135 K (26%; +84 K) with graphite, against 66 K. Those figures count as 650 °C the 2 that didn't grow below that, and the 7 that didn't decompose (1 with graphite).", "Against the tabulated enthalpies of 26 whole reactions of 12 precursors (halides, carbonyls and RuO₄), for each molecule of precursor, the mean absolute error was 1.57 eV (47% of the mean size) in rev-vdW-DF2, 1.59 (47%) in r²SCAN+rVV10, 1.94 (57%) in optB88-vdW and 1.76 (52%) in RPBE. Every one was too far uphill in every method, so the methods' spread doesn't show this error. VASP repeated three of them in all but RPBE, and was a further 0.05 to 0.36 eV uphill (2% to 13% of the error). In rev-vdW-DF2, 93 differences between them of over 0.3 eV (5.1 on average) were 15% off, and 95% had the right sign. So rev-vdW-DF2 missed our pass mark (0.5 eV and 15%). For 3 that burn two precursors' ligands, the mean absolute error was 5.53 eV (8.9% of the mean size) in rev-vdW-DF2, 4.46 (7.1%) in r²SCAN+rVV10, 5.67 (9.1%) in optB88-vdW and 4.88 (7.8%) in RPBE. So rev-vdW-DF2 missed our pass mark (the same).", "Against 15 barriers of small molecules on Ru, Rh, Ir and NiAl, derived from measurements (three are those of functionals that match molecular beams, one of them RPBE), the mean absolute error was 0.41 eV (46% of the mean size) in rev-vdW-DF2, 0.50 (55%) in r²SCAN+rVV10, 0.35 (39%) in optB88-vdW and 0.16 (18%) in RPBE. On average rev-vdW-DF2 put the 7 from the gas 0.56 eV (77%) too low, the 5 splittings on the surface 0.29 eV (31%) too low and the 3 recombinations 0.28 eV (22%) too high. In rev-vdW-DF2, 29 differences between them of over 0.2 eV (0.87 on average) were 58% off, and 86% had the right sign. So rev-vdW-DF2 missed our pass mark (0.2 eV and 25%, with differences under 50% off and 85% right in sign). RPBE met it. Trends between faces are barely tested. No measured case had a halogen, a precursor or a large ligand, or was on Mo or a silicide.", "Against 9 binding energies of H, O and small molecules on Ru, Rh and Ir, derived from measurements, the mean absolute error was 0.33 eV (29% of the mean size) in rev-vdW-DF2, 0.49 (43%) in r²SCAN+rVV10, 0.33 (29%) in optB88-vdW and 0.29 (25%) in RPBE. In rev-vdW-DF2, all of them were too strong. RPBE's error is mostly that of NH₃ and two alkanes, which it binds too weakly or not at all. In rev-vdW-DF2, 7 differences between them of over 0.2 eV (0.61 on average) were 25% off, and 100% had the right sign. So rev-vdW-DF2 missed our pass mark (0.2 eV and 25%, with differences under 50% off and 85% right in sign). Trends between faces are barely tested. No measured case had a halogen, a precursor or a large ligand, or was on Mo or a compound."], "this_network": {"fragments": 55, "steps": {"with a saddle": 83, "with no saddle on their lowest proposed path": 3, "with an estimated top": 1}, "layers": 11}, "how_steps_are_given": "Each functional's list is the reaction energy and the barrier (electronic, in eV), and log10 of the rate constant per second at 200, 300 and 400 °C. All are for the bare face, and count from reactants that lie apart, so crowding changes them. A rate is the constant times each reactant's coverage, and a landing's is for one site at its dose's pressure. The bonds and the prefactor are rev-vdW-DF2's, and the prefactor goes with the electronic barrier at 300 °C. The lists of fastest steps rank only scissions, chosen transfers and desorption, and not additions or most other reverse steps, which may be faster.", "cycle": {"simulation": "rev-vdW-DF2's at 375 °C", "outcome": "self-limited growth, with solid C favoured", "its last cycle's balance for each Co atom, to two figures, without traces but with side reactions, which an endless supply of gas can make huge": "Co(CH2CHCH2)(CO)3(g) + 26000 HCHO(g) → Co(s) + 0.62 CH2CCH2(g) + 23 CO2(g) + 12 C2H2(g) + 26000 CO(g) + 26000 H2(g) + 0.13 H2O(g)", "route": "One closed route along that cycle's net flows, for one unit of Co. Others run beside it, so its net reaction needn't be the balance.", "net": {"reaction": "Co(CH2CHCH2)(CO)3(g) + 3/2 HCHO(g) → Co(s) + 3/2 C2H2(g) + 9/2 CO(g) + 5/2 H2(g)", "electronic energy, and free energy at 200, 300 and 400 °C with each gas at 1 bar, in eV": {"rev-vdW-DF2": [6.58, 1.89, 1.06, 0.24], "r²SCAN+rVV10": [6.84, 2.15, 1.32, 0.5], "optB88-vdW": [6.36, 1.66, 0.84, 0.01], "RPBE": [5.86, 1.17, 0.34, -0.48]}, "agreement": "The functionals agree on the sign at 300 °C, where they differ by up to 0.98 eV, or 110% of its mean size.", "by_other_methods": {"about": "Enthalpy at 298 K, partly from measurement. The gases and the solid's free atoms are in each method, in Gaussians, with rev-vdW-DF2's vibrations. The atoms condense by their elements' measured enthalpies of sublimation (CRC Handbook, 2000), and a compound forms from its elements in rev-vdW-DF2. It has no spin–orbit coupling, whose lowering of a heavy atom would put deposition further downhill. No rate or simulation uses it. Against the tabulated enthalpies of 12 reductions of gaseous halides and oxides by H₂, the mean absolute error was 0.46 eV (20% of the mean size) in ωB97M-V, 0.55 (23%) in ωB97M(2) and 0.35 (15%) in CCSD(T). So ωB97M-V missed our pass mark (0.5 eV and 15%). On the 26 reactions by which the slabs' methods were checked, the mean absolute error was 0.72 eV (21% of the mean size) in ωB97M-V, 0.85 (25%) in ωB97M(2) and 0.32 (9.4%) in CCSD(T). On the 3 that burn ligands, the mean absolute error was 1.68 eV (2.7% of the mean size) in ωB97M-V, 1.68 (2.7%) in ωB97M(2) and 0.32 (2.1%) in CCSD(T) (on the 1 that gave a value). No scored case had Rh or Ir. The double hybrid ωB97M(2) can break down on Ni and Co complexes: it gives 4.0 eV for Ni(CO)4 → Ni + 4 CO, over twice CCSD(T)'s 1.9. No scored case had Co.", "enthalpy_at_25_°C_eV": {"ωB97M-V": 3.12, "ωB97M(2)": 6.79}}}, "doses": [{"dose": "Co(CH2CHCH2)(CO)3", "sum": "Co(CH2CHCH2)(CO)3(g) → Co(s) + 3 CO(g) + 5/2 H2(g) + 3 C*", "steps": [{"step": "Co(CH2CHCH2)(CO)3(g) → Co(CH2CHCH2)(CO)3*", "rev-vdW-DF2": [-2.64, 0.0, 3.8, 3.7, 3.7], "r²SCAN+rVV10": [-2.75, 0.0, 3.8, 3.7, 3.7], "optB88-vdW": [-2.46, 0.0, 3.8, 3.7, 3.7], "RPBE": [-0.22, 0.0, 0.7, 0.2, -0.1]}, {"step": "Co(CH2CHCH2)(CO)3* → Co(CH2CCH2)(CO)3* + H*, with no saddle by assumption", "note": "Many starts of Co(CH2CHCH2)(CO)3* fell apart as they relaxed on the learned potential PET-MAD, so the simulation lets it split and rejoin with no saddle, beside any path that has one. DFT didn't test that.", "reaction_energy_eV": {"rev-vdW-DF2": -0.31, "r²SCAN+rVV10": -0.22, "optB88-vdW": -0.15, "RPBE": 0.38}}, {"step": "Co(CH2CCH2)(CO)3* → Co(CH2CCH2)(CO)2* + CO*", "rev-vdW-DF2": [-0.13, 0.15, 11.8, 12.1, 12.2], "r²SCAN+rVV10": [0.06, 0.27, 10.5, 11.0, 11.3], "optB88-vdW": [-0.14, 0.14, 11.9, 12.1, 12.3], "RPBE": [-0.45, 0.03, 13.0, 13.0, 13.1], "bonds_at_the_saddle": "Co–O 2.70 Å", "log10_prefactor": 13.3}, {"step": "Co(CH2CCH2)(CO)2* → Co(CH2CCH2)(CO)* + CO*", "rev-vdW-DF2": [-0.26, 0.07, 12.2, 12.4, 12.5], "r²SCAN+rVV10": [-0.28, 0.06, 12.4, 12.5, 12.6], "optB88-vdW": [-0.28, 0.02, 12.8, 12.8, 12.9], "RPBE": [-0.43, 0.0, 13.0, 13.1, 13.1], "bonds_at_the_saddle": "Co–O 2.44 Å", "log10_prefactor": 13.0}, {"step": "Co(CH2CCH2)(CO)* → Co(CH2CCH2)* + CO*", "rev-vdW-DF2": [0.33, 0.49, 8.0, 9.0, 9.6], "r²SCAN+rVV10": [0.0, 0.41, 8.9, 9.7, 10.2], "optB88-vdW": [0.33, 0.44, 8.6, 9.4, 10.0], "RPBE": [0.21, 0.33, 9.7, 10.3, 10.8], "bonds_at_the_saddle": "Co–C 2.96 Å", "log10_prefactor": 13.3}, {"step": "Co(CH2CCH2)* → Co* + CH2CCH2*", "rev-vdW-DF2": [0.24, 0.43, 8.1, 9.0, 9.6], "r²SCAN+rVV10": [0.58, 0.69, 5.4, 6.7, 7.7], "optB88-vdW": [0.18, 0.37, 8.8, 9.5, 10.0], "RPBE": [0.12, 0.34, 9.2, 9.8, 10.3], "bonds_at_the_saddle": "Co–C 2.80 Å", "log10_prefactor": 12.8}, {"step": "CH2CCH2* → CH2CCH* + H*", "rev-vdW-DF2": [-0.73, 0.24, 10.8, 11.1, 11.4], "r²SCAN+rVV10": [-0.8, 0.19, 11.4, 11.7, 11.8], "optB88-vdW": [-0.64, 0.33, 9.9, 10.4, 10.8], "RPBE": [-0.64, 0.29, 10.3, 10.7, 11.0], "bonds_at_the_saddle": "C–H 1.21 Å", "log10_prefactor": 13.3}, {"step": "CH2CCH* → CH2C* + CH*", "rev-vdW-DF2": [0.31, 1.04, 2.3, 4.2, 5.5], "r²SCAN+rVV10": [0.77, 1.34, -1.0, 1.5, 3.2], "optB88-vdW": [0.26, 1.03, 2.4, 4.3, 5.6], "RPBE": [0.36, 1.09, 1.7, 3.7, 5.1], "bonds_at_the_saddle": "C–C 1.85 Å", "log10_prefactor": 13.3}, {"step": "CH2C* → CHC* + H*", "rev-vdW-DF2": [-0.21, 0.66, 7.3, 8.3, 8.9], "r²SCAN+rVV10": [-0.42, 0.54, 8.5, 9.3, 9.8], "optB88-vdW": [-0.1, 0.79, 5.9, 7.1, 8.0], "RPBE": [-0.03, 0.85, 5.3, 6.6, 7.5], "bonds_at_the_saddle": "C–H 1.37 Å", "log10_prefactor": 14.0}, {"step": "CHC* → CH* + C*", "rev-vdW-DF2": [0.49, 1.36, -1.0, 1.4, 3.2], "r²SCAN+rVV10": [1.23, 1.84, -6.2, -2.9, -0.5], "optB88-vdW": [0.47, 1.36, -1.1, 1.3, 3.1], "RPBE": [0.66, 1.48, -2.4, 0.3, 2.2], "bonds_at_the_saddle": "C–C 1.91 Å", "log10_prefactor": 13.3}, {"step": "CO* → CO(g)", "times": "3", "rev-vdW-DF2": [1.79, 1.79, -2.8, 0.4, 2.6], "r²SCAN+rVV10": [1.69, 1.69, -1.8, 1.2, 3.3], "optB88-vdW": [1.71, 1.71, -2.0, 1.0, 3.2], "RPBE": [1.22, 1.22, 3.2, 5.3, 6.8], "log10_prefactor": 16.1}, {"step": "CH* → C* + H*", "times": "2", "rev-vdW-DF2": [0.28, 1.03, 3.3, 5.1, 6.3], "r²SCAN+rVV10": [0.4, 1.22, 1.3, 3.4, 4.9], "optB88-vdW": [0.33, 1.09, 2.7, 4.5, 5.9], "RPBE": [0.44, 1.2, 1.6, 3.6, 5.1], "bonds_at_the_saddle": "C–H 1.66 Å", "log10_prefactor": 14.2}, {"step": "2 H* → H2*, with no saddle by assumption", "times": "5/2", "note": "Many starts of H2* fell apart as they relaxed on the learned potential PET-MAD, so the simulation lets it split and rejoin with no saddle, beside any path that has one. DFT didn't test that.", "reaction_energy_eV": {"rev-vdW-DF2": 0.81, "r²SCAN+rVV10": 0.94, "optB88-vdW": 0.78, "RPBE": 0.78}}, {"step": "H2* → H2(g)", "times": "5/2", "rev-vdW-DF2": [0.29, 0.29, 11.6, 12.0, 12.3], "r²SCAN+rVV10": [0.34, 0.34, 11.0, 11.6, 11.9], "optB88-vdW": [0.22, 0.22, 12.4, 12.7, 12.9], "RPBE": [0.02, 0.02, 13.0, 13.1, 13.1], "log10_prefactor": 14.6}, {"step": "Co* → Co(s)", "reaction_energy_eV": {"rev-vdW-DF2": -1.03, "r²SCAN+rVV10": -0.95, "optB88-vdW": -0.98, "RPBE": -0.94}}]}, {"dose": "HCHO", "sum": "3/2 HCHO(g) + 3 C* → 3/2 C2H2(g) + 3/2 CO(g)", "steps": [{"step": "HCHO(g) → HCHO*", "times": "3/2", "rev-vdW-DF2": [-1.11, 0.0, 5.2, 5.1, 5.1], "r²SCAN+rVV10": [-1.34, 0.0, 5.2, 5.1, 5.1], "optB88-vdW": [-1.03, 0.0, 5.2, 5.1, 5.1], "RPBE": [-0.25, 0.0, 3.3, 3.0, 2.8]}, {"step": "HCHO* → CH2* + O*", "times": "3/2", "rev-vdW-DF2": [-0.72, 0.66, 6.4, 7.5, 8.4], "r²SCAN+rVV10": [-0.55, 0.71, 5.8, 7.1, 8.0], "optB88-vdW": [-0.73, 0.66, 6.4, 7.5, 8.4], "RPBE": [-0.59, 0.75, 5.4, 6.7, 7.7], "bonds_at_the_saddle": "C–O 1.81 Å", "log10_prefactor": 13.3}, {"step": "CH2* → CH* + H*", "times": "3/2", "rev-vdW-DF2": [-0.38, 0.19, 11.6, 11.9, 12.1], "r²SCAN+rVV10": [-0.24, 0.37, 9.7, 10.3, 10.7], "optB88-vdW": [-0.37, 0.22, 11.3, 11.6, 11.8], "RPBE": [-0.31, 0.25, 11.0, 11.4, 11.6], "bonds_at_the_saddle": "C–H 1.58 Å", "log10_prefactor": 13.5}, {"step": "CH* + C* → CHC*", "times": "3/2", "rev-vdW-DF2": [-0.49, 0.87, 3.9, 5.5, 6.7], "r²SCAN+rVV10": [-1.23, 0.61, 6.6, 7.8, 8.6], "optB88-vdW": [-0.47, 0.9, 3.6, 5.3, 6.5], "RPBE": [-0.66, 0.82, 4.4, 6.0, 7.0], "bonds_at_the_saddle": "C–C 1.91 Å", "log10_prefactor": 13.1}, {"step": "CHC* + H* → C2H2*", "times": "3/2", "rev-vdW-DF2": [-0.25, 0.68, 6.4, 7.6, 8.5], "r²SCAN+rVV10": [-0.32, 0.85, 4.6, 6.2, 7.3], "optB88-vdW": [-0.28, 0.7, 6.2, 7.5, 8.4], "RPBE": [-0.34, 0.73, 5.9, 7.2, 8.2], "bonds_at_the_saddle": "C–H 1.68 Å", "log10_prefactor": 13.6}, {"step": "C2H2* → C2H2(g)", "times": "3/2", "rev-vdW-DF2": [2.94, 2.94, -14.1, -8.7, -4.9], "r²SCAN+rVV10": [3.12, 3.12, -15.9, -10.2, -6.2], "optB88-vdW": [2.76, 2.76, -12.1, -7.1, -3.5], "RPBE": [2.08, 2.08, -4.8, -1.1, 1.6], "log10_prefactor": 17.2}, {"step": "C* + O* → CO*", "times": "3/2", "rev-vdW-DF2": [-0.54, 1.74, -5.0, -1.8, 0.5], "r²SCAN+rVV10": [-0.79, 1.6, -3.5, -0.6, 1.5], "optB88-vdW": [-0.55, 1.76, -5.2, -1.9, 0.4], "RPBE": [-0.97, 1.66, -4.1, -1.0, 1.1], "bonds_at_the_saddle": "C–O 1.80 Å", "log10_prefactor": 13.5}, {"step": "CO* → CO(g)", "times": "3/2", "values": "as above"}]}]}, "competing_reactions": {"fastest_steps_of_each_reactant_and_ligand": {"Co(CH2CHCH2)(CO)3*": [{"step": "Co(CH2CHCH2)(CO)3* → Co(CH2CCH2)(CO)3* + H*, with no saddle by assumption", "values": "as above"}, {"step": "Co(CH2CHCH2)(CO)3* → Co(CO)3* + CH2CHCH2*", "rev-vdW-DF2": [-0.56, 0.27, 10.9, 11.4, 11.7], "r²SCAN+rVV10": [-0.93, 0.14, 12.3, 12.5, 12.6], "optB88-vdW": [-0.45, 0.27, 11.0, 11.4, 11.7], "RPBE": [-0.43, 0.2, 11.7, 12.0, 12.2], "bonds_at_the_saddle": "Co–C 2.49 Å", "log10_prefactor": 13.7}, {"step": "Co(CH2CHCH2)(CO)3* → Co(CH2CHCH2)(CO)2* + CO*", "rev-vdW-DF2": [-0.52, 10.9, 11.2, 11.4], "r²SCAN+rVV10": [-0.36, 0.26, 9.8, 10.3, 10.6], "optB88-vdW": [-0.48, 0.13, 11.1, 11.4, 11.6], "RPBE": [-0.55, 0.13, 11.1, 11.3, 11.5], "bonds_at_the_saddle": "Co–O 2.21 Å", "log10_prefactor": 12.5}, {"step": "Co(CH2CHCH2)(CO)3* → Co(CH2CHCH2)(CO)3(g)", "rev-vdW-DF2": [2.64, 2.64, -9.7, -4.7, -1.2], "r²SCAN+rVV10": [2.75, 2.75, -10.8, -5.7, -2.0], "optB88-vdW": [2.46, 2.46, -7.7, -3.1, 0.1], "RPBE": [0.22, 0.22, 13.0, 13.1, 13.1], "log10_prefactor": 18.5}], "HCHO*": [{"step": "HCHO* → HCO* + H*", "rev-vdW-DF2": [-0.28, 0.19, 12.0, 12.2, 12.3], "r²SCAN+rVV10": [-0.18, 0.27, 11.2, 11.5, 11.8], "optB88-vdW": [-0.26, 0.23, 11.6, 11.9, 12.1], "RPBE": [-0.24, 0.23, 11.6, 11.9, 12.1], "bonds_at_the_saddle": "C–H 1.54 Å", "log10_prefactor": 13.9}, {"step": "HCHO* → HCHO(g)", "rev-vdW-DF2": [1.11, 1.11, 5.7, 7.7, 9.0], "r²SCAN+rVV10": [1.34, 1.34, 3.2, 5.6, 7.3], "optB88-vdW": [1.03, 1.03, 6.6, 8.4, 9.6], "RPBE": [0.25, 0.25, 13.0, 13.1, 13.1], "log10_prefactor": 17.4}, {"step": "HCHO* → CH2* + O*", "values": "as above"}], "CH2CHCH2*": [{"step": "CH2CHCH2* → CH2CHCH* + H*", "rev-vdW-DF2": [0.0, 0.5, 9.0, 9.7, 10.2], "r²SCAN+rVV10": [0.09, 0.7, 6.8, 7.9, 8.7], "optB88-vdW": [0.04, 0.55, 8.4, 9.2, 9.8], "RPBE": [0.08, 0.61, 7.8, 8.7, 9.4], "bonds_at_the_saddle": "C–H 1.69 Å", "log10_prefactor": 14.1}], "CO*": [{"step": "CO* → CO(g)", "values": "as above"}, {"step": "CO* → C* + O*", "rev-vdW-DF2": [0.54, 2.28, -11.9, -7.7, -4.8], "r²SCAN+rVV10": [0.79, 2.39, -13.0, -8.7, -5.6], "optB88-vdW": [0.55, 2.31, -12.1, -7.9, -5.0], "RPBE": [0.97, 2.62, -15.5, -10.7, -7.3], "bonds_at_the_saddle": "C–O 1.80 Å", "log10_prefactor": 12.4}]}, "the_precursor_alone": {"about": "One dose and purge of the precursor on the clean face at 400 °C, in rev-vdW-DF2's simulation.", "gases_given_off_less_taken_up_per_nm2": {"CO(g)": 33, "H2(g)": 15, "Co(CH2CHCH2)(CO)3(g)": -11, "CH2CCH2(g)": 6.3, "C2H2(g)": 0.0054}, "left_on_each_nm2": {"C*": 14}, "one_of_its_routes": "Co(CH2CHCH2)(CO)3(g) → Co(s) + CH2CCH2(g) + 3 CO(g) + 1/2 H2(g)", "steps": [{"step": "Co(CH2CHCH2)(CO)3(g) → Co(CH2CHCH2)(CO)3*", "values": "as above"}, {"step": "Co(CH2CHCH2)(CO)3* → Co(CH2CCH2)(CO)3* + H*, with no saddle by assumption", "values": "as above"}, {"step": "Co(CH2CCH2)(CO)3* → Co(CH2CCH2)(CO)2* + CO*", "values": "as above"}, {"step": "Co(CH2CCH2)(CO)2* → Co(CH2CCH2)(CO)* + CO*", "values": "as above"}, {"step": "Co(CH2CCH2)(CO)* → Co(CH2CCH2)* + CO*", "values": "as above"}, {"step": "Co(CH2CCH2)* → Co* + CH2CCH2*", "values": "as above"}, {"step": "CH2CCH2* → CH2CCH2(g)", "rev-vdW-DF2": [1.8, 1.8, -1.7, 1.6, 3.9], "r²SCAN+rVV10": [1.82, 1.82, -1.9, 1.4, 3.8], "optB88-vdW": [1.66, 1.66, -0.2, 2.8, 4.9], "RPBE": [0.64, 0.64, 10.8, 11.9, 12.6], "log10_prefactor": 17.5}, {"step": "CO* → CO(g)", "times": "3", "values": "as above"}, {"step": "2 H* → H2*, with no saddle by assumption", "times": "1/2", "values": "as above"}, {"step": "H2* → H2(g)", "times": "1/2", "values": "as above"}, {"step": "Co* → Co(s)", "values": "as above"}]}, "by_thermodynamics": {"about": "Each reactant's most favourable overall reaction by itself or with the film, whatever its rate, among the calculated solids and this network's gases, by rev-vdW-DF2's free energy at 300 °C.", "Co(CH2CHCH2)(CO)3": {"reaction": "Co(CH2CHCH2)(CO)3(g) → Co(s) + 13/4 C(s) + 3/2 CO2(g) + 5/4 CH4(g)", "electronic energy, and free energy at 200, 300 and 400 °C with each gas at 1 bar, in eV": {"rev-vdW-DF2": [-2.87, -3.62, -3.77, -3.91], "r²SCAN+rVV10": [-3.17, -3.92, -4.06, -4.2], "optB88-vdW": [-2.8, -3.55, -3.69, -3.83], "RPBE": [-2.43, -3.18, -3.33, -3.47]}, "agreement": "The functionals agree on the sign at 300 °C, where they differ by up to 0.73 eV, or 20% of its mean size."}, "HCHO": {"reaction": "HCHO(g) → 1/2 CO2(g) + 1/2 CH4(g)", "electronic energy, and free energy at 200, 300 and 400 °C with each gas at 1 bar, in eV": {"rev-vdW-DF2": [-1.35, -1.21, -1.19, -1.17], "r²SCAN+rVV10": [-1.45, -1.31, -1.29, -1.28], "optB88-vdW": [-1.33, -1.19, -1.17, -1.15], "RPBE": [-1.36, -1.22, -1.21, -1.19]}, "agreement": "The functionals agree on the sign at 300 °C, where they differ by up to 0.12 eV, or 10% of its mean size."}}, "decomposition_in_the_gas": {"method": "Single points in Gaussian bases in our DFT code, on PBE0-D3(BJ) structures, for the single steps that a search with the learned potential OrbMol-v2 found likeliest. Saddles have transition-state theory's rates, and bonds that break without one a ceiling, from rejoining at every collision. The rates are for 10 Pa of the vapour in 100 Pa of N2, and are forward ones alone, so less is lost where the products rejoin. Surfaces, chains and routes of several steps aren't counted, and can be far faster. Against 5 measured rates of silanes' and aluminium alkyls' eliminations at high pressure, the rates were off by a mean factor of 18.1 in ωB97M-V, 19.8 in PBE0-D3(BJ) and 86.0 in r²SCAN-D4. As free-energy barriers, in ωB97M-V, 8 differences between them of over 0.2 eV (0.68 on average) were 29% off, and 100% had the right sign. So ωB97M-V missed our pass mark (tenfold, with differences under 50% off and 85% right in sign). No transition metal's rate was checked, nor the slowing at low pressure. These rates aren't in the simulation.", "Co(CH2CHCH2)(CO)3": {"fastest_at_400_°C": "Co(CH2CHCH2)(CO)3 → Co(CH2CHCH2)(CO)2 + CO", "log10 of a ceiling on the calculated channels' forward rate per second at 200, 300 and 400 °C": {"ωB97M-V": [5.6, 6.3, 6.6], "PBE0-D3(BJ)": [4.8, 5.8, 6.3], "r²SCAN-D4": [3.1, 4.9, 5.8], "ωB97M(2)": [0.8, 3.6, 5.1], "CCSD(T)": [4.6, 5.7, 6.3]}}, "HCHO": {"fastest_at_400_°C": "HCHO → CO + H2", "log10 of the calculated channels' forward rate per second at 200, 300 and 400 °C": {"ωB97M-V": [-27.2, -20.6, -16.0], "PBE0-D3(BJ)": [-26.6, -20.1, -15.5], "r²SCAN-D4": [-25.1, -18.9, -14.5], "ωB97M(2)": [-28.1, -21.3, -16.5], "CCSD(T)": [-27.1, -20.5, -15.9]}}}}, "simulated_growth": {"about": "Simulated every 25 °C. Growth is the metal's atoms a nm² in the last cycle, and counts from 0.15. It's unlimited, as in chemical vapour deposition, if it's over 30 or if a dose of the precursor by itself still deposits over a quarter as much after 200 to 1,900 s of it, on the shared steps, which lack any traps or routes that this cycle's add. That deposit may then still be changing, by tenfold or more. What one reactant deposits otherwise is named at about that share, and etching is a net loss of the metal. Such rates assume an endless supply of gas. Self-limited growth needn't be saturated, since the cycle may clear the residues that stop a reactant by itself. A window is where growth is self-limited, the metal's share of the deposit is within 9 at.% of the film's, the precursor doesn't go on depositing with its residues, and no foreign solid is named. One is named only if it's favoured at the end of every dose (in unlimited growth, of the precursor's), among the elements and the incomplete set of compounds, nearly all binary, that were calculated. The face also has to hold over one atom a nm² of each of its foreign elements, even if only in whole ligands, so a solid may be favoured within a window too. Of several, the one that gains most for each of its atoms is named, though another may be more stable. All four functionals put every checked deposition from a halide, a carbonyl or RuO4 too far uphill, by about half of its enthalpy's mean size, so a lack of growth, or etching, may be false even where they agree.", "doubt": "With no Hubbard U, rev-vdW-DF2 forms CoO from its elements with a static energy of -1.58 eV, 32% less in size than r²SCAN+rVV10's -2.33, so it may miss an oxide. The precursor's carbon has no sink in the model's main runs, so any that stays shuts the face, and limits the growth by assumption. A lack of deposition by the precursor alone, or a window's upper end, is therefore no sign that it's stable. In the other limit, if its carbon can also become graphite with no barrier, which may be too easy, the precursor alone first goes on depositing at 100 °C in rev-vdW-DF2. Only bare C atoms and chains become graphite, so any other fragments can jam the face, and delay that by over 100 K. Near or below the simulated amounts of C*, DFT's layers rebuild the face or react, so their saturation is unsure, and a real face may go on reacting.", "rev-vdW-DF2": {"outcomes": {"50 to 325 °C": "no growth of Co, with solid C favoured", "350 to 650 °C": "self-limited growth, with solid C favoured"}, "°C": [100, 150, 200, 250, 300, 350, 400], "Co in a cycle": [0.035, 0.046, 0.051, 0.079, 0.044, 0.24, 2.7], "Co from the precursor alone, with no sink for its carbon": [0, 0, 0, 0, 0, 0, 0], "Co from the precursor alone, if its residues can form solids, and its carbon graphite, with no barrier": [0.38, 13, 200, 3300, 31000, 150000, 150000], "C left in broken ligands by its first dose": [7.3, 14, 14, 14, 14, 14, 14], "at_325_°C_where_the_cycles_give_no_growth": {"left_on_each_nm2": {"C*": 14, "O*": 4.7, "C2*": 0.06}, "most_limiting_step": "HCHO* → HCO* + H*, in the dose and purge of HCHO. Its barrier on the bare face is 0.19 eV. Made ten times faster both ways, it raises the growth a few cycles later from 0.061 to 0.47, the most of 34 tried that pile up no residue. Over the last 20 of 200 more cycles the mean growth is 0.47 with that haste, and 0.061 without."}}, "r²SCAN+rVV10": {"outcomes": {"50 to 175 °C": "no growth of Co, with solid C favoured", "200 °C": "unlimited growth, with solid C favoured", "225 to 650 °C": "unlimited growth, with solid C favoured; the precursor by itself deposits more if its residues can form Co3C (which is unstable to its elements at 300 °C, and so stands for an impure film)"}, "°C": [100, 150, 200, 250, 300, 350, 400], "Co in a cycle": [0, 0.0056, 0.36, 2.2, 9.4, 17, 20], "Co from the precursor alone, with no sink for its carbon": [0, 0.021, 0.24, 2.0, 8.5, 14, 17], "the same if its residues can form solids": [0, 0.022, 0.29, 2.8, 12, 23, 30], "Co from the precursor alone, if its residues can form solids, and its carbon graphite, with no barrier": [0, 0.32, 8.5, 110, 1400, 13000, 80000], "C left in broken ligands by its first dose": [6.7, 10, 9.7, 9.7, 10, 10, 10], "at_175_°C_where_the_cycles_give_no_growth": {"left_on_each_nm2": {"CCO*": 3.2, "C2H2*": 2.5, "O*": 1.9, "C*": 0.83}, "most_limiting_step": "C2H2* → C2H2(g), in the dose and purge of HCHO. Its barrier on the bare face is 3.12 eV. Made ten times faster both ways, it raises the growth a few cycles later from 0.12 to 0.37, the most of 24 tried that pile up no residue. Over the last 20 of 200 more cycles the mean growth is 0.37 with that haste, and 0.12 without."}}, "optB88-vdW": {"outcomes": {"50 to 100 °C": "no growth of Co, with solid C favoured", "125 to 650 °C": "self-limited growth, with solid C favoured"}, "°C": [100, 150, 200, 250, 300, 350, 400], "Co in a cycle": [0.12, 0.37, 0.51, 0.79, 0.43, 0.41, 1.7], "Co from the precursor alone, with no sink for its carbon": [0, 0, 0, 0, 0, 0, 0], "Co from the precursor alone, if its residues can form solids, and its carbon graphite, with no barrier": [0.075, 11, 78, 1800, 26000, 160000, 150000], "earlier_cycles_that_did_grow_where_the_last_doesn't,_if_ten_or_more": {"75 °C": 10}, "C left in broken ligands by its first dose": [8.7, 15, 14, 14, 14, 14, 14], "at_100_°C_where_the_cycles_give_no_growth": {"left_on_each_nm2": {"C*": 8.7, "CH3C*": 2.1, "O*": 0.4, "CCO*": 0.32}, "most_limiting_step": "HCHO* → HCO* + H*, in the dose and purge of HCHO. Its barrier on the bare face is 0.23 eV. Made ten times faster both ways, it raises the growth a few cycles later from 0.12 to 0.29, the most of 19 tried that pile up no residue. Over the last 20 of 200 more cycles the mean growth is 0.3 with that haste, and 0.12 without."}}, "RPBE": {"outcomes": {"50 to 250 °C": "no growth of Co, with solid C favoured", "275 to 325 °C": "self-limited growth, with solid C favoured", "350 to 650 °C": "self-limited growth"}, "°C": [100, 150, 200, 250, 300, 350, 400], "Co in a cycle": [0.0054, 0.0077, 0.042, 0.083, 0.35, 0.84, 1.0], "Co from the precursor alone, with no sink for its carbon": [0.0054, 0.0064, 0.0079, 0.011, 0.014, 0.019, 0.027], "Co from the precursor alone, if its residues can form solids, and its carbon graphite, with no barrier": [0.0078, 0.72, 5.1, 5.6, 4.4, 3.6, 3.1], "C left in broken ligands by its first dose": [3.1, 3.5, 3.3, 3.3, 3.3, 3.2, 3.1], "at_250_°C_where_the_cycles_give_no_growth": {"left_on_each_nm2": {"C2*": 1.3, "C*": 1.2, "CHC*": 0.85, "O*": 0.21}, "most_limiting_step": "C2H2* → C2H2(g), in the dose and purge of HCHO. Its barrier on the bare face is 2.08 eV. Made ten times faster both ways, it raises the growth a few cycles later from 0.083 to 0.29, the most of 23 tried that pile up no residue. Over the last 20 of 200 more cycles the mean growth is 0.29 with that haste, and 0.083 without."}}, "rev-vdW-DF2, if every adsorbate crowds every other": {"50 to 200 °C": "no growth of Co, with solid C favoured", "225 to 450 °C": "self-limited growth, with solid C favoured", "475 to 500 °C": "self-limited growth, with solid C favoured; the precursor by itself deposits more if its residues can form Co3C (which is unstable to its elements at 300 °C, and so stands for an impure film)", "525 °C": "unlimited growth, with solid C favoured; the precursor by itself deposits more if its residues can form Co3C (which is unstable to its elements at 300 °C, and so stands for an impure film)", "550 to 575 °C": "self-limited growth, with solid C favoured; the precursor by itself deposits more if its residues can form Co3C (which is unstable to its elements at 300 °C, and so stands for an impure film)", "600 to 650 °C": "unlimited growth, with solid C favoured; the precursor by itself deposits more if its residues can form Co3C (which is unstable to its elements at 300 °C, and so stands for an impure film)"}}, "one_simulated_cycle": {"about": "Cycle 4 of rev-vdW-DF2's simulation at 375 °C, on each nm². Only the largest amounts are given.", "doses": [{"dose": "Co(CH2CHCH2)(CO)3", "gases_given_off_less_taken_up": {"CO(g)": 3.6, "H2(g)": 1.2, "Co(CH2CHCH2)(CO)3(g)": -0.95, "CH2CCH2(g)": 0.58, "C2H2(g)": 0.0056}, "left_after_its_purge": {"C*": 13, "O*": 3.0, "C2*": 0.1}}, {"dose": "HCHO", "gases_given_off_less_taken_up": {"HCHO(g)": -25000, "H2(g)": 25000, "CO(g)": 25000, "CO2(g)": 22, "C2H2(g)": 12, "H2O(g)": 0.12, "CH2CCH2(g)": 0.011}, "left_after_its_purge": {"C*": 13, "O*": 3.8, "C2*": 0.1}}]}, "simulated_window_up_to_400_°C": {"rev-vdW-DF2": "none", "r²SCAN+rVV10": "none", "optB88-vdW": "none", "RPBE": "350 to 400 °C", "agreement": "The functionals disagree on whether there is one.", "rev-vdW-DF2, if every adsorbate crowds every other": "none", "what the precursor's own deposition leaves of each window if its carbon can also become graphite with no barrier": {"RPBE": "none"}, "self-limited growth, without the window's other conditions": {"rev-vdW-DF2": "350 to 400 °C", "r²SCAN+rVV10": "none", "optB88-vdW": "125 to 400 °C", "RPBE": "275 to 400 °C"}}}